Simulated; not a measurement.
{"formula": "Cu3VS4", "space_group": "P-43m", "property": "relaxed structure and ground state", "method": {"name": "PBE", "program": "dft", "in_general": "The crystal is relaxed with density functional theory in a plane-wave PAW code, using PBE, a GGA functional, with spin. DFT starts from a learned potential's guess (PET-MAD or PET-OMat) where that lies near the starting structure, and from the starting structure too where the guess goes far. A few collinear magnetic orders are tried wherever a moment survives, and the relaxation keeps the starting symmetry unless such an order lowers it. All this is at 0 K, for perfectly ordered crystals, without zero-point energy, spin–orbit coupling, a Hubbard U or long-range dispersion forces."}, "structure": {"cell": {"a": 5.432}, "sites": [["Cu", "3c", 0, 0.5, 0.5], ["V", "1b", 0.5, 0.5, 0.5], ["S", "4e", 0.2644, 0.2644, 0.2644]], "relaxed_in": "PBE", "starting_structure": "a measured one from the Crystallography Open Database", "before_relaxation": {"space_group": "P-43m", "cell": {"a": 5.391}, "sites": [["Cu", "3c", 0, 0.5, 0.5], ["V", "1b", 0.5, 0.5, 0.5], ["S", "4e", 0.2628, 0.2628, 0.2628]]}}, "values": {"volume_Å3_per_atom": 20.04, "density_g_per_cm3": 3.83, "formation_energy_eV_per_atom": -0.618, "band_gap_eV": 1.02, "least_direct_gap_eV": 1.33, "magnetic_order": "none"}, "measured": ["Measured at an unlisted temperature: a = 5.391 Å (Trojer, American Mineralogist 51, 890, 1966; COD 9000142). The relaxed volume is 2.3% larger. In the measured cell, the relaxed fractional coordinates put every atom within 0.02 Å of its measured place."], "notes_on_the_results": {"notes": ["Relaxed Cu₃VS₄: space group P-43m, 8 atoms in the primitive cell, 20.04 Å³ per atom, 3.83 g/cm³", "Neighbours: Cu has 4 S at 2.31 Å and 2 V at 2.72 Å [CuS₄ tetrahedron, angles 103 to 113°]. V has 4 S at 2.22 Å and 6 Cu at 2.72 Å [VS₄ tetrahedron]. S has 1 V at 2.22 Å and 3 Cu at 2.31 Å. The shortest Cu–Cu distance is 3.84 Å.", "Formation energy: −0.618 eV per atom, from fcc Cu (space group Fm-3m), bcc V (space group Im-3m) and orthorhombic S₈ (space group Fddd).", "Magnetism: no moments survive from a start with parallel spins.", "Band gap (PBE): 1.02 eV, indirect, from R to X. The least direct gap is 1.33 eV, at a point near k = (0.5, 0.5, 0.14). Here k is in the reciprocal axes of the conventional cell."]}, "run_times": {"this_calculation": ["PBE single point, 2 runs (8 atoms): 2 s (256 k-points) and 4 s (54 k-points, spin-polarised) on 4 vCPUs (AMD EPYC).", "PBE relaxation (8 atoms, 54 k-points, 5 steps): 7 s on 4 vCPUs (AMD EPYC).", "PBE single point with band energies, 3 runs (8 atoms, 54 k-points): from 2 s (bands at 7 k-points) to 5 s (bands at 36 k-points) on 4 vCPUs (AMD EPYC), summing to 11 s.", "Together these used 96 vCPU-seconds."]}}